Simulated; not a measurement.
{"material": "GaN with Zn on 8.33% of the cation sites and Hf on 8.33% of the cation sites, as a (0001) film at -2% biaxial strain", "wanted": "its permittivity, stiffness and piezoelectric constants", "series": ["GaN with 4 X on cation sites and 4 Hf on cation sites, in a cell of 48 formula units, as a film at -2% strain: the element X changes", "GaN with 4 Zn on cation sites and 4 X on cation sites, in a cell of 48 formula units, as a film at -2% strain: the element X changes", "GaN with 4 Zn on cation sites and 4 Hf on cation sites, in a cell of 48 formula units, as a film: the strain changes", "GaN with n Zn on cation sites and n Hf on cation sites, in a cell of 48 formula units, as a film at -2% strain: the number n changes"], "method": "Plane-wave PAW DFT in our DFT code, at 0 K, in a neutral periodic cell of 48 formula units, Ga40Zn4Hf4N48, with a smooth cutoff centred at 570 eV (510 in HSE06). Structures were searched with the learned potential PET-MAD, and relaxed on the forces of r²SCAN+rVV10. The cations are in one fixed quasi-random arrangement. The film is a bulk cell with no surfaces, whose plane is held at this strain from the same composition's stress-free wurtzite phase (positive is tensile). Its height is free. Values in r²SCAN, PBEsol and LDA are each relaxed again in that functional, on its own lattice. Gaps are between the last filled and the first empty level on four k-points that include Γ, after a search for lower electronic states, and HSE06's are on the r²SCAN+rVV10 structures. Optical permittivities and Born charges are by perturbation theory, on k-points that our DFT code refines. The ions' harmonic response, the stiffness and the Berry phases are by finite differences on a shifted 2×2×2 k-mesh.", "definitions": "Permittivities are relative and at fixed strain, stiffnesses are at fixed field, and piezoelectric constants are the proper ones. All are those of one domain, with no part from moving walls, hopping defects or a change of phase. Axis 3 is c, from a cation to the anion that it bonds along c, and the tensors are averaged about it. d33f = e33/C33 and e31f = e31 − e33·C13/C33 are a clamped film's, kt² = e33²/(e33² + ε₀·ε33·C33), and the sound speed is the longitudinal one at open circuit. Stiffnesses are the slopes of the stress in the strained state, and C13 is that of σ3. The effective polar frequency is that at which one vibration with all the Born charges' strength would give the ions' part of the permittivity. The shifts are means along axis 3, for a field or a strain along it, and linearity is tested only there. Coordinations are Hoppe's effective ones.", "known_errors": ["Mean errors of r²SCAN+rVV10 against measurements at room temperature, with marks that were set beforehand: undoped wurtzites' stiffness, 5% on 15 values (mark 10%); undoped wurtzites' piezoelectric constants, 17% on 6 values (mark 20%); undoped wurtzites' static permittivity, 8% on 5 values (mark 15%); d33 in wurtzite alloys other than AlScN, 57% on 4 values (mark 30%), which misses; their gain in d33, 37% on 6 changes with doping (mark 50%); wurtzites' optical permittivity, 12% on 11 values (mark 10%) and 37% on 5 changes with doping (mark 50%), which misses.", "For GaN alone, the sizes were off by these amounts: static permittivity +0 to +1% (2 values); stiffness −2 to +5% (5 values); optical permittivity +1% (1 value).", "Most alloys' measured values are films' or resonators', and laboratories differ by up to about half, so that error may not all be the method's. Strained films, GaN's piezoelectric constants and hosts other than AlN, GaN and ZnO weren't checked against measurements.", "Against denser k-meshes, in three alloys, the semilocal permittivities, stiffnesses and e33 moved by 0.2% at most, and the shears' e by under 2%.", "In 8 polar cells VASP, along our DFT code's patterns of shifts, differed on average by 12.6% in the ions' part of ε33, 1.2% in e33 and 0.3% in C33.", "In 12 nitride alloys, the standard deviation between two or three quasi-random arrangements was 0 to 8% in e33, 1 to 12% in d33f and 0 to 5% in ε33."], "phases": {"wurtzite": {"static_permittivity_33": {"r²SCAN+rVV10": 11.6, "r²SCAN": 11.7, "PBEsol": 12.29, "LDA": 11.81}, "static_permittivity_11": {"r²SCAN+rVV10": 9.68, "r²SCAN": 9.72, "PBEsol": 10.29, "LDA": 9.94}, "optical_permittivity_33": {"r²SCAN+rVV10": 5.9, "r²SCAN": 5.88, "PBEsol": 6.45, "LDA": 6.29}, "optical_permittivity_11": {"r²SCAN+rVV10": 5.55, "r²SCAN": 5.53, "PBEsol": 6.07, "LDA": 5.91}, "e33_C_per_m2": {"r²SCAN+rVV10": 0.8, "r²SCAN": 0.72, "PBEsol": 0.75, "LDA": 0.82}, "e31_C_per_m2": {"r²SCAN+rVV10": -0.66, "r²SCAN": -0.64, "PBEsol": -0.65, "LDA": -0.68}, "e15_C_per_m2": {"r²SCAN+rVV10": -0.41, "r²SCAN": -0.38, "PBEsol": -0.39, "LDA": -0.41}, "d33f_pm_per_V": {"r²SCAN+rVV10": 2.11, "r²SCAN": 1.93, "PBEsol": 2.07, "LDA": 2.12}, "e31f_C_per_m2": {"r²SCAN+rVV10": -0.91, "r²SCAN": -0.86, "PBEsol": -0.88, "LDA": -0.94}, "thickness_coupling_kt2_percent": {"r²SCAN+rVV10": 1.6, "r²SCAN": 1.3, "PBEsol": 1.4, "LDA": 1.6}, "C33_GPa": {"r²SCAN+rVV10": 379, "r²SCAN": 375, "PBEsol": 360, "LDA": 385}, "C11_GPa": {"r²SCAN+rVV10": 358, "r²SCAN": 355, "PBEsol": 338, "LDA": 359}, "C12_GPa": {"r²SCAN+rVV10": 165, "r²SCAN": 160, "PBEsol": 156, "LDA": 168}, "C13_GPa": {"r²SCAN+rVV10": 118, "r²SCAN": 114, "PBEsol": 113, "LDA": 123}, "C44_GPa": {"r²SCAN+rVV10": 79, "r²SCAN": 80, "PBEsol": 74, "LDA": 78}, "sound_speed_along_c_km_per_s": {"r²SCAN+rVV10": 7.55, "r²SCAN": 7.51, "PBEsol": 7.36, "LDA": 7.52}, "gap_eV": {"r²SCAN+rVV10": 2.04, "r²SCAN": 2.05, "PBEsol": 1.59, "LDA": 1.78, "HSE06": 2.93}, "lattice_constants_A": {"r²SCAN+rVV10": [3.156, 5.258], "r²SCAN": [3.163, 5.269], "PBEsol": [3.159, 5.268], "LDA": [3.129, 5.223]}, "what_explains_them_in_r²SCAN+rVV10": {"c_over_a": 1.666, "mean_u": 0.3734, "least_and_most_buckling_of_a_column_A": [0.55, 0.71], "volume_per_cation_site_A3": 22.67, "density_g_per_cm3": 6.77, "by_element": {"Ga": {"coordination": 4.0, "bond_A": 1.93, "bader_charge_e": 1.67, "born_charge_11_33_e": [2.64, 2.79], "shift_against_N_pm_per_MV_per_cm": 0.24, "shift_against_N_pm_per_percent_of_strain": 0.73}, "Zn": {"coordination": 4.0, "bond_A": 2.009, "bader_charge_e": 1.12, "born_charge_11_33_e": [1.86, 2.08], "shift_against_N_pm_per_MV_per_cm": 0.24, "shift_against_N_pm_per_percent_of_strain": 0.83}, "Hf": {"coordination": 4.0, "bond_A": 2.024, "bader_charge_e": 2.32, "born_charge_11_33_e": [3.55, 4.01], "shift_against_N_pm_per_MV_per_cm": 0.32, "shift_against_N_pm_per_percent_of_strain": 2.18}, "N": {"coordination": 4.0, "bond_A": 1.943, "bader_charge_e": -1.67, "born_charge_11_33_e": [-2.65, -2.84]}}, "mean_stress_in_the_plane_GPa": -8.5, "effective_polar_frequency_11_33_per_cm": [562, 511], "ions'_part_of_the_permittivity_33": {"linear": 5.69, "between fields of ±1 MV/cm": 5.69}, "with_the_ions_clamped": {"e33_C_per_m2": -0.99, "C33_GPa": 464}, "ions'_part_of_e33_C_per_m2": {"linear": 1.79, "between strains of ±0.5%": 1.79}}}}, "changes": {"from": "GaN with Zn on 8.33% of the cation sites and Hf on 8.33% of the cation sites, as a (0001) film at 0% biaxial strain", "the wurtzite phase's static permittivity along c": {"r²SCAN+rVV10": -0.81, "r²SCAN": -0.8, "PBEsol": -0.88, "LDA": -0.84, "methods_agree_on_the_sign": "yes"}, "the wurtzite phase's e33, in C/m²": {"r²SCAN+rVV10": -0.39, "r²SCAN": -0.39, "PBEsol": -0.4, "LDA": -0.41, "methods_agree_on_the_sign": "yes"}, "the wurtzite phase's d33 with its plane clamped, in pm/V": {"r²SCAN+rVV10": -1.44, "r²SCAN": -1.41, "PBEsol": -1.56, "LDA": -1.49, "methods_agree_on_the_sign": "yes"}, "the wurtzite phase's thickness coupling kt², in %": {"r²SCAN+rVV10": -2.1, "r²SCAN": -1.9, "PBEsol": -2.1, "LDA": -2.2, "methods_agree_on_the_sign": "yes"}, "the wurtzite phase's C33, in GPa": {"r²SCAN+rVV10": 43, "r²SCAN": 42, "PBEsol": 42, "LDA": 45, "methods_agree_on_the_sign": "yes"}}, "r²SCAN+rVV10_structure_of_the_wurtzite_phase": {"cell_A": [[9.467, 0.0, 0.0], [0.0, 10.931, 0.0], [0.0, 0.0, 10.517]], "fractional_positions": {"Ga": "0.9983 0.9996 0.9974; 0.1666 0.2471 0.9983; 0.0021 0.1624 0.2508; 0.1661 0.4094 0.2497; 0.0008 0.9991 0.5012; 0.1665 0.2435 0.5022; 0.0003 0.1653 0.7496; 0.1661 0.4138 0.7524; 0.0030 0.5015 0.9946; 0.1625 0.7541 0.9931; 0.0006 0.6712 0.2536; 0.1644 0.9239 0.2516; 0.9988 0.5008 0.5074; 0.1627 0.7582 0.5051; 0.0015 0.6678 0.7487; 0.1674 0.9184 0.7492; 0.3344 0.0000 0.9967; 0.5015 0.2474 0.9977; 0.3327 0.1661 0.2505; 0.4995 0.4057 0.2494; 0.5014 0.2422 0.5026; 0.3349 0.1649 0.7493; 0.3334 0.4955 0.9956; 0.4994 0.7549 0.9880; 0.4997 0.9281 0.2532; 0.5012 0.7588 0.5086; 0.4987 0.9192 0.7495; 0.8316 0.2451 0.9930; 0.6658 0.1604 0.2511; 0.6672 0.9988 0.5011; 0.8336 0.2453 0.5057; 0.6644 0.1657 0.7500; 0.8327 0.4159 0.7519; 0.6634 0.4989 0.9893; 0.8358 0.7536 0.9924; 0.8352 0.9227 0.2515; 0.6704 0.4984 0.5106; 0.8361 0.7527 0.5062; 0.6663 0.6678 0.7488; 0.8337 0.9182 0.7503", "Zn": "0.3328 0.0016 0.5026; 0.5001 0.4127 0.7533; 0.3321 0.6688 0.7568; 0.6668 0.9999 0.9992", "Hf": "0.3279 0.6701 0.2377; 0.3349 0.4984 0.5034; 0.8364 0.4126 0.2486; 0.6681 0.6732 0.2505", "N": "0.9994 0.0014 0.1841; 0.1644 0.2476 0.1849; 0.9987 0.1659 0.4359; 0.1580 0.4131 0.4349; 0.9994 0.0012 0.6854; 0.1658 0.2487 0.6868; 0.0005 0.1662 0.9352; 0.1657 0.4141 0.9381; 0.0082 0.5052 0.1839; 0.1544 0.7589 0.1820; 0.9996 0.6650 0.4379; 0.1608 0.9165 0.4326; 0.0000 0.4992 0.6902; 0.1614 0.7537 0.6861; 0.0000 0.6658 0.9346; 0.1656 0.9189 0.9362; 0.3316 0.0013 0.1849; 0.5021 0.2444 0.1857; 0.3330 0.1742 0.4320; 0.5120 0.4125 0.4343; 0.3319 0.0000 0.6918; 0.4999 0.2435 0.6834; 0.3330 0.1674 0.9370; 0.4986 0.4148 0.9446; 0.3334 0.4896 0.1901; 0.5005 0.7617 0.1797; 0.3332 0.6751 0.4337; 0.5056 0.9158 0.4344; 0.3265 0.4977 0.6900; 0.5039 0.7525 0.6885; 0.3306 0.6650 0.9554; 0.4952 0.9167 0.9328; 0.6685 0.9985 0.1913; 0.8340 0.2412 0.1823; 0.6699 0.1656 0.4363; 0.8350 0.4150 0.4425; 0.6684 0.9997 0.6854; 0.8338 0.2500 0.6887; 0.6660 0.1711 0.9325; 0.8350 0.4168 0.9408; 0.6610 0.4990 0.1826; 0.8412 0.7550 0.1822; 0.6676 0.6656 0.4440; 0.8346 0.9154 0.4369; 0.6720 0.5022 0.6903; 0.8344 0.7505 0.6884; 0.6676 0.6673 0.9382; 0.8388 0.9153 0.9328"}}, "run_times": ["one phase's search with PET-MAD, and its r²SCAN+rVV10 relaxations in our DFT code, 2 runs (96 atoms): 149 to 224 s each on 4 vCPUs (AMD EPYC).", "one phase's r²SCAN+rVV10 relaxations in our DFT code as a clamped film, with starts and steps from PET-MAD (96 atoms): 164 s on 8 vCPUs (Intel Xeon).", "r²SCAN+rVV10 relaxations and responses to fields and strains, for 1 phase, in our DFT code (96 atoms): 3,480 s on 16 vCPUs (AMD EPYC).", "the phases relaxed again in r²SCAN, in our DFT code, with steps from PET-MAD (96 atoms): 78 s on 8 vCPUs (AMD EPYC).", "r²SCAN relaxations and responses to fields and strains, for 1 phase, in our DFT code (96 atoms): 5,599 s on 16 vCPUs (Intel Xeon).", "the phases relaxed again in PBEsol, in our DFT code, with steps from PET-MAD (96 atoms): 176 s on 8 vCPUs (Intel Xeon).", "PBEsol relaxations and responses to fields and strains, for 1 phase, in our DFT code (96 atoms): 4,820 s on 16 vCPUs (Intel Xeon).", "the phases relaxed again in LDA, in our DFT code, with steps from PET-MAD (96 atoms): 85 s on 8 vCPUs (Intel Xeon).", "LDA relaxations and responses to fields and strains, for 1 phase, in our DFT code (96 atoms): 2,788 s on 16 vCPUs (Intel Xeon).", "HSE06 single points in our DFT code, with a search for lower electronic states (96 atoms): 13 s on one H100."]}